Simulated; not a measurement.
{"formula": "C11H17N5O5", "space_group": "C2", "property": "refractive index and optical absorption", "method": {"name": "r²SCAN+rVV10 by independent particles, moved to HSE06's gap, without excitons, local fields, phonons or spin–orbit coupling", "program": "dft", "known_error": "In our tests on three crystals of molecules or rare-gas atoms the refractive index was 6 to 9% too high, partly because their relaxed cells are denser than the measured ones."}, "notes": ["Local fields, which are strong in a molecule or a molecular ion, would lower the index most along its bonds, and can halve the birefringence, though they hardly changed a carbonate's.", "The onsets rest on HSE06's gap, which is too narrow in such crystals, and leave out excitons, which lower a real edge and so take back much of that error, or reverse it. In our two tests, that gap lay 0.3 and 0.4 eV above the measured edge of absorption.", "The remaining notes are on the crystal's structure and ground state.", "In a crystal of molecules, the gap in r²SCAN+rVV10 was typically 35 to 45% narrower than by G₀W₀ in our tests."], "caution": "The crystal's structure or ground state is in some doubt; see the notes after the results.", "structure": {"cell": {"a": 17.122, "b": 7.215, "c": 10.317, "beta": 93.63}, "sites": [["C", "4c", 0.0497, 0.0169, 0.3412], ["C", "4c", 0.0736, 0.9327, 0.7517], ["C", "4c", 0.1117, 0.8369, 0.8712], ["C", "4c", 0.114, 0.5285, 0.4243], ["C", "4c", 0.1211, 0.1124, 0.7515], ["C", "4c", 0.1227, 0, 0.9653], ["C", "4c", 0.1598, 0.5358, 0.6406], ["C", "4c", 0.1867, -0.0251, 0.0709], ["C", "4c", 0.1932, 0.5492, 0.3922], ["C", "4c", 0.2345, 0.5658, 0.2806], ["C", "4c", 0.249, 0.0675, 0.5035], ["H", "4c", -0.0016, 0.5139, 0.374], ["H", "4c", 0.0267, 0.1376, 0.3906], ["H", "4c", 0.052, 0.8989, 0.4081], ["H", "4c", 0.0594, 0.5149, 0.2416], ["H", "4c", 0.0769, 0.3657, 0.9931], ["H", "4c", 0.0674, 0.033, 0.0082], ["H", "4c", 0.0777, 0.8536, 0.6618], ["H", "4c", 0.087, 0.2258, 0.7062], ["H", "4c", 0.0853, 0.6371, -0.0102], ["H", "4c", 0.1084, 0.0492, 0.314], ["H", "4c", 0.1315, 0.3135, 0.1099], ["H", "4c", 0.1437, 0.5274, 0.741], ["H", "4c", 0.1703, 0.7892, 0.8481], ["H", "4c", 0.1686, 0.8633, 0.1349], ["H", "4c", 0.2172, 0.5603, 0.1785], ["H", "4c", 0.2178, 0.1117, 0.2336], ["H", "4c", 0.2412, 0.9318, 0.0287], ["O", "4c", -0.0045, 0.9725, 0.7749], ["O", "4c", 0.0647, 0.6904, 0.9083], ["O", "4c", 0.0929, 0.4082, 0.0795], ["O", "4c", 0.1438, 0.1528, 0.8816], ["O", "4c", 0.1982, 0.1421, 0.1423], ["N", "4c", 0.0532, 0.5194, 0.3386], ["N", "4c", 0.0999, 0.5218, 0.5516], ["N", "4c", 0.1779, 0.0944, 0.5462], ["N", "4c", 0.1906, 0.0926, 0.6766], ["N", "4c", 0.2349, 0.5599, 0.6237]], "relaxed_in": "r²SCAN+rVV10", "starting_structure": "a measured one from the Crystallography Open Database"}, "values": {"refractive_index_at_long_wavelengths": 1.71, "electronic_permittivity": 2.93, "refractive_index_at_589_nm": 1.75, "refractive_index_at_589_nm_by_polarisation": {"along b": 1.55, "along c": 1.8, "perpendicular to the bc plane": 1.89}, "birefringence_at_long_wavelengths": 0.283, "birefringence_at_589_nm": 0.336, "abbe_number": 23, "onset_of_direct_absorption_at_1_per_μm_eV": 4.27, "onset_above_band_gap_eV": 0.23, "onset_of_direct_absorption_at_10_per_μm_eV": 4.31, "direct_absorption_at_589_nm_per_μm": 0, "efficiency_of_an_ideal_solar_cell_0.5_μm_thick_by_direct_absorption_percent": 0.0}, "ground_state": {"method": "r²SCAN+rVV10", "program": "dft", "energy_above_hull_meV_per_atom": 239, "magnetic_order": "none"}, "notes_on_the_results": {"notes": ["Every transition is moved up by 0.77 eV, which makes the least direct gap 4.04 eV, as in HSE06. That is also its band gap.", "The transition across r²SCAN+rVV10's least direct gap, at Γ, is weak: its Kane energy 2|p|²/m is 0.01 eV, as a mean over polarisations. The first transition at that point whose mean Kane energy is 1 eV or more lies 0.36 eV higher.", "Some polarisation reaches 1 per μm at 4.06 eV, and at 4.66 eV all of them do, a spread of 0.60 eV. The first polarisation lies along b and the last along b, 0° apart. In between, the strongest absorption falls back to 0.65 per μm, at 4.26 eV.", "Up to 11 eV, the mean ε₂, smoothed by 0.1 eV, has peaks of 4.8 at 4.4 eV, 1.9 at 5.6 eV, 1.6 at 6.2 eV and 2.0 at 7.2 eV.", "The remaining notes are on the crystal's structure and ground state.", "The crystal's relaxation moved far from the starting structure.", "Its volume ends 7% smaller than in the measured structure from which it began. The calculation leaves out thermal and zero-point expansion."]}, "run_times": {"this_property": ["HSE06 single point with band energies (76 atoms, 12 k-points, bands at 4 k-points): 49 s on 16 vCPUs (AMD EPYC).", "r²SCAN+rVV10 single point with independent-particle optics (76 atoms, 30 k-points, 282 bands, k·p interpolation between the k-points): 43 s on 16 vCPUs (AMD EPYC).", "r²SCAN+rVV10 single point with independent-particle optics (76 atoms, 30 k-points, 1 k-point for the optics, 102 empty bands): 37 s on 16 vCPUs (AMD EPYC).", "Together these used 34 vCPU-minutes."]}}